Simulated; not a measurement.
{"formula": "La4YC10", "space_group": "Fmmm", "property": "relaxed structure and formation energy", "method": {"name": "r²SCAN", "program": "dft", "known_error": "On alloys and other crystals with few anions or none in our tests, it missed measured formation enthalpies by 0.05 eV per atom and volumes by 1.5% on average. Its competing phases and elements may have used any of our builds. Put on one zero, their energies agreed within 0.13 meV per atom in nine of ten, but about one magnetic run in fifty ended in another state."}, "notes": ["A learned potential took the relaxation's first steps, and DFT finished it. No distortion of lower symmetry was looked for, except any that an order of spins or orbitals brings, so the crystal may be unstable against one.", "The hull is built from a list of measured and predicted phases of these elements, in the same method. Most of those were relaxed by a learned potential and then loosely by DFT, which in a few left the potential's cell as it was.", "In our tests the cohesive energies of 22 transition metals missed by 0.4 eV per atom on average, and a compound carries its elements' errors in proportion.", "The states at the Fermi level are averaged over about 0.1 eV.", "A label such as La1 counts that element's sites, in the structure's order.", "Our list of phases has no other structure of this formula, so none was compared.", "The relaxed crystal is itself among the listed phases, one from the Materials Project."], "values": {"formation_energy_eV_per_atom": -0.308, "energy_above_hull_meV_per_atom": 35, "cohesive_energy_eV_per_atom": 6.71, "band_gap_eV": 0.0, "states_at_fermi_level_per_eV_per_atom": 0.33, "unenhanced_sommerfeld_coefficient_mJ_per_K2_per_mol_of_atoms": 0.78, "density_g_per_cm3": 5.12, "volume_Å3_per_atom": 16.52, "magnetic_order": "none", "dimensions_of_bonding": 3, "is_polar": false, "nearest_neighbours_Å": {"C–C": 1.29, "Y–C": 2.6, "La–C": 2.61}, "neighbours": {"La1": "10 C at 2.61 to 2.93 Å and 4 La (2 at 3.92 and 2 at 3.94 Å)", "La2": "10 C at 2.61 to 2.86 Å, 2 Y at 3.88 Å and 2 La at 3.92 Å", "Y": "10 C (2 at 2.60, 4 at 2.71 and 4 at 2.84 Å)", "C1": "1 C at 1.30 Å, 3 Y (1 at 2.60 and 2 at 2.84 Å) and 2 La at 2.79 Å", "C2": "1 C at 1.29 Å, 4 La (1 at 2.61, 2 at 2.84 and 1 at 2.93 Å) and 1 Y at 2.71 Å", "C3": "1 C at 1.29 Å and 5 La at 2.61 to 2.87 Å"}, "lowest_mixture_of_other_formulas": [{"formula": "LaC2", "space_group": "C2/c", "share_of_atoms": 0.775, "formation_energy_eV_per_atom": -0.324, "structure_is_from": "Alexandria"}, {"formula": "Y4C7", "space_group": "P2_1/c", "share_of_atoms": 0.183, "formation_energy_eV_per_atom": -0.451, "structure_is_from": "the Materials Project"}, {"formula": "LaC4", "space_group": "C2/m", "share_of_atoms": 0.042, "formation_energy_eV_per_atom": -0.221, "structure_is_from": "our own calculations"}], "energy_above_that_mixture_meV_per_atom": 35}, "structure": {"cell": {"a": 5.524, "b": 6.504, "c": 27.591}, "sites": [["La", "8i", 0, 0, 0.1991], ["La", "8i", 0, 0, 0.4015], ["Y", "4a", 0, 0, 0], ["C", "8h", 0, 0.4004, 0], ["C", "16m", 0, 0.0989, 0.0953], ["C", "16m", 0, 0.0989, 0.3004]], "relaxed_in": "r²SCAN", "before_relaxation": {"source": "a calculated one from the Materials Project", "space_group": "Fmmm", "cell": {"a": 5.561, "b": 6.51, "c": 27.322}, "sites": [["La", "8i", 0, 0, 0.1997], ["La", "8i", 0, 0, 0.4008], ["Y", "4a", 0, 0, 0], ["C", "8h", 0, 0.3998, 0], ["C", "16m", 0, 0.0997, 0.096], ["C", "16m", 0, 0.0997, 0.3001]]}}, "notes_on_the_results": {"notes": ["Through its 10 C, La1 shares faces with 4 La, and edges with 11 La and 1 Y. Through its 10 C, La2 shares faces with 2 La and 2 Y, and edges with 10 La and 2 Y. Through its 10 C, Y shares faces with 4 La, and edges with 6 La and 6 Y.", "The formation energy is relative to double hcp La, hcp Y (ferromagnetic in r²SCAN, unlike the real metal; the moments lower that metal by about 40 meV per Y atom) and graphite.", "The LaC₂ in the mixture lies 2 meV per atom below a measured form, which is in space group I4/mmm (COD 4124622).", "No lower state came from starting with parallel spins."]}, "run_times": {"relaxation_and_ground_state": ["r²SCAN single point, 4 runs (15 atoms): from 12 s (128 k-points, light settings) to 24 s (128 k-points, spin-polarised, light settings) on 4 vCPUs (AMD EPYC), summing to 69 s.", "r²SCAN single point (15 atoms, 351 k-points): 9 s on 16 vCPUs (AMD EPYC).", "r²SCAN relaxation, 2 runs (15 atoms): 11 s (160 k-points, 5 steps) and 15 s (351 k-points, 4 steps) on 16 vCPUs (AMD EPYC).", "r²SCAN single point with band energies (15 atoms, 200 k-points, bands at 158 k-points): 15 s on 16 vCPUs (AMD EPYC).", "Together these used 18 vCPU-minutes."]}}